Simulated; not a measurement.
{"formula": "Mg2MnMoO6", "space_group": "P1", "property": "magnetocrystalline anisotropy and orbital moments", "method": {"name": "r²SCAN with spin–orbit coupling, by second variation with a local stand-in for r²SCAN's exchange–correlation kernel in the spins' response", "program": "dft", "known_error": "Our tests hardly cover such a crystal, and so don't give its error."}, "notes": ["These values belong to the calculated collinear order, which may well not be the real one, and another order would have others.", "Orbital moments are means over a site's atoms, within atomic spheres, in second variation, and positive where parallel to the atom's spin.", "The anisotropy field is 2K/M, the magnetic hardness is √(K/μ₀M²), and the bound on the energy product is for a coercivity as large as that field.", "With 4d and 5d ions we have set three insulators against measurements, whose sizes are uncertain by a factor of two or three. For SrRu₂O₆ and NaOsO₃ r²SCAN gave the measured easy axis, but a smaller size, by up to about five times, or fifteen with canting left out. For (NH₄)₂ReF₆, with rubidium standing in for its ammonium, it gave about twice the size that a powder's susceptibility suggests, and the other sign.", "The finest k-mesh has 4,050 points, with 69 empty bands and a smearing of 0.05 eV.", "The anisotropy is for 0 K, and includes the dipolar energy. We haven't tested the orbital moments against measurements.", "An element's sites are numbered as they come in the structure.", "The remaining notes are on the crystal's structure and ground state.", "The gap in r²SCAN+U may be too narrow, but a U on Mo or W can also open a gap in a crystal that is really a metal.", "r²SCAN+U can choose the wrong magnetic order, or give one to a crystal that really has none."], "caution": "Some of these results are doubtful; see the notes after them.", "values": {"anisotropy_constant_MJ_per_m3": 0.31, "anisotropy_energy_meV_per_magnetic_atom": 0.1, "easy_axis": "[1 0.87 0.29]", "hard_axis": "[−0.41 1 0.23]", "direction_is_clear_of_the_known_error": null, "anisotropy_field_T": 1.4, "magnetic_hardness_parameter": 1.12, "bound_on_the_energy_product_kJ_per_m3": 61, "spin_magnetisation_T": 0.55, "orbital_moments_μB": {"spins along [1 0.87 0.29]": {"Mn": -0.016, "Mo": -0.037}, "spins along [0.06 0.27 1]": {"Mn": -0.007, "Mo": -0.041}}}, "structure": {"cell": {"a": 5.067, "b": 5.109, "c": 5.426, "alpha": 117.69, "beta": 90.26, "gamma": 118.12}, "sites": [["Mg", "1a", 0, 0, 0], ["Mg", "1a", 0.4868, 0.0056, 0.5094], ["Mn", "1a", 0.2034, 0.4277, 0.633], ["Mo", "1a", 0.6992, 0.4152, 0.1282], ["O", "1a", 0.0787, 0.5165, 0.3435], ["O", "1a", 0.3003, 0.237, 0.8261], ["O", "1a", 0.4054, 0.2361, 0.3294], ["O", "1a", 0.6033, 0.949, 0.8453], ["O", "1a", 0.7729, 0.8578, 0.2989], ["O", "1a", 0.915, 0.5133, 0.8272]], "relaxed_in": "r²SCAN+U (U = 1.7 eV on Mn and 2.7 eV on Mo)", "starting_structure": "a calculated one from the Alexandria database"}, "ground_state": {"method": "r²SCAN+U", "program": "dft", "energy_above_hull_meV_per_atom": 50, "magnetic_order": "ferromagnetic"}, "notes_on_the_results": {"notes": ["These values may be far off, even in sign, since it is an insulator whose Mn has 4 of one spin's d orbitals, and none of the other's, over 80% full.", "Spin–orbit coupling is added to the collinear state by second variation. In r²SCAN the spin moments within atomic spheres are Mn 3.38, Mo 0.46, O2 0.04, O3 0.04 μB. This calculation leaves out the U, so its moments and gap differ from the ground state's. The magnetic atoms are taken to be those of Mn and Mo. Without spin–orbit coupling, and on a rough k-mesh, the gap is about 0.1 eV.", "The easiest direction comes out as [1 0.87 0.29]. Spins along [0.06 0.27 1] cost 0.101 meV per magnetic atom more, and along [−0.41 1 0.23], the hardest, 0.190. The barrier between the first two is K = 0.308 MJ/m³, to within about 0.026 from the k-points and their smearing. In our tests on insulators semilocal functionals have missed by as much as this K, so which direction is easiest is in some doubt.", "In meV per magnetic atom, the energy along [0.06 0.27 1] less that along [1 0.87 0.29] is made of +0.102 from spin–orbit coupling in second variation and −0.001 from the dipolar fields of every atom's moment, an anion's too (without a sample's shape). Half the change in each element's spin–orbit energy is Mg +0.000, Mn +0.157, Mo −0.049, O −0.005. That splits what two elements cause together equally between them, and would add up to the first part if second order were exact.", "The DFT code's own check of how the spins respond is poor here, so second variation may be far off a self-consistent result."]}, "run_times": {"this_property": ["r²SCAN single point with force-theorem magnetic anisotropy, 3 runs (10 atoms, 150 k-points, spin-polarised): from 37 s to 6.0 min (4,050-point k-mesh for the non-self-consistent bands) on 16 vCPUs (AMD EPYC), summing to 8.9 min.", "pymatgen, Ewald sums of magnetic dipoles: 1 s on 4 vCPUs (Intel Xeon).", "Together these used 2.4 vCPU-hours."]}}